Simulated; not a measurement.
{"formula": "TiCr2", "space_group": "P6_3/mmc", "property": "the thermal expansion, the Grüneisen parameter, and the volume and bulk modulus when warm", "method": {"name": "quasi-harmonic phonons, starting from the crystal as relaxed in r²SCAN", "program": "The DFT code; the learned potential PET-OMAD; the learned potential PET-MAD; the learned potential PET-OMat", "settings": {"functional": "PBEsol", "axes": false}, "run_in": "PBEsol", "by_quantity": ["bulk modulus: PBEsol, Reuss's bound at 300 K, on the crystal relaxed again in that", "Grüneisen parameter: PBEsol, quasi-harmonic to first order, at 300 K, on the crystal relaxed again in that", "heat capacity: PBEsol, quasi-harmonic to first order, at constant pressure, with the electrons' part, if any, at 300 K, on the crystal relaxed again in that", "linear thermal expansion: PBEsol, quasi-harmonic to first order, at 300 K, on the crystal relaxed again in that; a mean over directions", "mean linear thermal expansion: PBEsol, quasi-harmonic to first order, on the crystal relaxed again in that; a mean over directions"], "in_general": "Phonons at a few wavevectors are calculated with the crystal pulled and pushed, after relaxing it in the chosen functional. Grüneisen's relation gives the expansion, at the volume of 0 K. Further anharmonicity and magnetic disorder are left out. For 50 simple crystals at 300 K, PBEsol and r²SCAN were typically 5–10% off measurement, and one time in ten a quarter off (Adachi, 2009; Corruccini and Gniewek, 1961; others). The DFT code gives the forces and stresses. Our own scripts take the compliance and the phonons by finite differences, and sum over the modes. Learned potentials, on structures that they relaxed, usually guide the choice of wavevectors and swelling.", "caveats": ["Learned potentials only chose its wavevectors and screened its stability.", "This first-order formula was chosen here over the full quasi-harmonic one because it matched measured expansions better, and this crystal may have been among those compared."]}, "caution": "Some of these results are doubtful; see the notes after them.", "values": {"mean_linear_thermal_expansion_at_300_K_by_PBEsol_in_10⁻⁶/K": 6.1, "mean_linear_thermal_expansion_from_300_to_1000_K_by_PBEsol_in_10⁻⁶/K": 6.8, "mean_Grüneisen_parameter_at_300_K_by_PBEsol": 1.34, "thermal_pressure_coefficient_at_300_K_by_PBEsol_in_MPa/K": 3.87, "Reuss_bulk_modulus_at_300_K_by_PBEsol_in_GPa": "208.3 (and 213.2 at 0 K without vibrations)", "heat_capacity_at_constant_pressure_at_300_K_by_PBEsol_in_J/(K·mol_of_atoms)": 22.9, "volume_at_300_K_with_vibrations_by_PBEsol_in_Å³_per_atom": "13.08 (and 12.99 without them)", "mean_linear_thermal_expansion_at_300_K_in_the_full_quasi-harmonic_approximation_by_PBEsol_in_10⁻⁶/K": 6.3, "share_of_the_positive_part_of_the_expansion_at_300_K_that_modes_with_a_negative_Grüneisen_parameter_cancel_by_PBEsol_in_%": 0}, "structure": {"cell": {"a": 4.856, "c": 7.784}, "sites": [["Ti", "4f", "1/3", "2/3", 0.0604], ["Cr", "2a", 0, 0, 0], ["Cr", "6h", 0.8301, 0.6602, 0.25]], "relaxed_in": "r²SCAN", "starting_structure": "a measured one from the Crystallography Open Database"}, "notes_on_the_results": {"notes": ["Thermal expansion, quasi-harmonic to first order, in the DFT code with PBEsol, after relaxing the crystal again in that method, to 12.99 Å³ per atom. The calculation is without spin, as the crystal had no moments in r²SCAN. The phonons are frozen waves at 2 special wavevectors, in supercells of up to 24 atoms, with the crystal pulled and pushed by up to 0.8%. The wavevectors were chosen by the learned potentials PET-OMAD and PET-MAD, which give 6.4 and 6.4 × 10⁻⁶/K for the mean coefficient, on structures that the potentials relaxed and DFT didn't. In our tests such a set typically missed a denser one's mean coefficient by 1%, and one time in ten by 4%.", "At 300 K the mean linear coefficient is 6.1 × 10⁻⁶/K. The mean coefficient is 2.7 at 100 K, 5.3 at 200 K, 6.5 at 400 K, 6.7 at 500 K, 6.9 at 700 K, 7.1 at 1000 K and 7.2 at 1300 K, and averages 6.8 from 300 to 1000 K. The modes and the stiffness are kept as at 0 K, so a real crystal's coefficient usually rises further when hot.", "At 300 K the coefficient is the mean Grüneisen parameter, 1.34, times the heat capacity, 2.89 J/(K cm³), over three times the bulk modulus, 210.6 GPa by Reuss's bound, all at the volume that zero-point motion gives at 0 K. The first two multiply to the thermal pressure coefficient, by which the pressure rises at fixed volume: 3.87 MPa/K. The full quasi-harmonic approximation, which lets the crystal soften as it swells and here, as a simplification, takes each frequency as a straight line in the strain, gives 6.3 × 10⁻⁶/K, which is no surer.", "The lowest third of the modes, at 173 cm⁻¹ on average and with 70% of their kinetic energy on Cr, have a Grüneisen parameter of 1.00, and add 1.6 × 10⁻⁶/K to the mean coefficient. For the middle third (240 cm⁻¹, 61% on Cr) those are 1.31 and 2.0, and for the highest (301 cm⁻¹, 69% on Cr) 1.76 and 2.5. In our test, a finer set of wavevectors typically moved such a parameter by under 0.1, but by up to 0.4, and a frequency by up to 6%. The electrons add 0.1 × 10⁻⁶/K to the mean coefficient. No mode at these wavevectors has a negative Grüneisen parameter.", "Zero-point motion changes the static crystal's volume by +0.37%, and warming to 300 K by a further +0.33%, which makes 13.08 Å³ per atom. That takes the bulk modulus from the static crystal's 213.2 GPa to 208.3. The heat capacity at 300 K is 22.7 J/(K·mol of atoms) at constant volume, and 22.9 at constant pressure. Of each, 0.5 is the electrons'.", "The calculated modes' frequencies follow, in cm⁻¹ at the volume of 0 K, with each one's Grüneisen parameter under an even pressure in brackets. At A, which stands for 25.0% of the zone: 4 × 69 (0.92), 2 × 139 (1.52), 4 × 212 (1.09), 2 × 228 (1.52), 4 × 231 (0.91), 2 × 234 (0.44), 4 × 256 (1.57), 2 × 258 (1.47), 4 × 286 (1.52), 4 × 306 (1.84), 2 × 307 (1.94), 2 × 393 (1.90). At L, which stands for 75.0% of the zone: 2 × 148 (0.90), 2 × 158 (1.13), 2 × 162 (1.07), 2 × 167 (1.00), 2 × 215 (0.98), 2 × 224 (0.62), 2 × 226 (1.35), 2 × 231 (1.27), 2 × 232 (0.96), 2 × 244 (1.50), 2 × 245 (1.43), 2 × 254 (1.74), 2 × 255 (1.44), 2 × 265 (1.65), 2 × 286 (1.92), 2 × 306 (1.79), 2 × 313 (1.81), 2 × 355 (1.85).", "In DFT the crystal is stable at the wavevectors that were calculated, near the volume that zero-point motion gives it, and hasn't been tested elsewhere. The electrons are smeared by 0.25 eV, which can hide an instability that comes from states near the Fermi level. The crystal is stable throughout the zone in the learned potentials PET-OMAD, PET-MAD and PET-OMat, on structures that the potentials relaxed and DFT didn't. Left out are defects, melting and other changes of phase, and any anharmonicity beyond the modes' shift with strain. In our test the first-order coefficient in plain PBEsol was 12% too low for Ti, and 14% for Cu."], "on_the_method": {"caveats": ["The crystal is stable throughout the zone in the learned potentials PET-OMAD, PET-MAD and PET-OMat, on structures that the potentials relaxed and DFT didn't. Left out are defects, melting and other changes of phase, and any anharmonicity beyond the modes' shift with strain. In our test the first-order coefficient in plain PBEsol was 12% too low for Ti, and 14% for Cu.", "The wavevectors were chosen by the learned potentials PET-OMAD and PET-MAD, which give 6.4 and 6.4 × 10⁻⁶/K for the mean coefficient, on structures that the potentials relaxed and DFT didn't. In our tests such a set typically missed a denser one's mean coefficient by 1%, and one time in ten by 4%.", "For the middle third (240 cm⁻¹, 61% on Cr) those are 1.31 and 2.0, and for the highest (301 cm⁻¹, 69% on Cr) 1.76 and 2.5. In our test, a finer set of wavevectors typically moved such a parameter by under 0.1, but by up to 0.4, and a frequency by up to 6%."]}}, "run_times": {"this_calculation": ["PBEsol single point, 14 runs (12 atoms): from 5 s (75 k-points) to 22 s (486 k-points) on 4 vCPUs (AMD EPYC), summing to 4.0 min.", "PBEsol single point, 18 runs (24 atoms): from 19 s to 70 s (both of those: 98 k-points) on 16 vCPUs, summing to 10 min.", "PBEsol relaxation (12 atoms, 320 k-points, 6 steps): 12 s on 4 vCPUs (AMD EPYC).", "PBEsol relaxation (12 atoms, 700 k-points, 5 steps): 10 s on 16 vCPUs (Intel Xeon).", "The learned potential PET-OMAD, relaxation, and quasi-harmonic phonons in supercells (12-atom unit cell): 49 s on 4 vCPUs (AMD EPYC).", "The learned potential PET-MAD, relaxation, and quasi-harmonic phonons in supercells (12-atom unit cell): 59 s on 4 vCPUs (AMD EPYC).", "The learned potential PET-OMat, relaxation, and quasi-harmonic phonons in supercells (12-atom unit cell): 54 s on 4 vCPUs (AMD EPYC).", "Together these used 3.3 vCPU-hours."]}}